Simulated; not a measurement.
{"formula": "CuAg2Au", "space_group": "I4/mmm", "property": "optical response and colour of a metal", "method": {"name": "r²SCAN", "program": "dft", "known_error": "In our tests on 21 metals, its reflectance near 633 nm missed the measured one by 4 percentage points in the median, but by 19 to 28 in copper, TiN and AuAl₂, and in an earlier test by 38 in VN."}, "notes": ["The spectrum is that of independent particles, without local fields or spin–orbit coupling. The free electrons' damping isn't calculated, but taken as 0.1 eV. The transitions between bands are smeared by 0.1 eV, and their lifetimes, which would smooth peaks and dips, are left out.", "A reflectance is a flat surface's at normal incidence, and the colour is that of its mirror reflection in daylight. They and ε are means over polarisations. The film is free-standing and has that mean ε, and the sunlight is AM1.5G. The sphere is far smaller than the wavelength, and a value for a range is a mean over photon energy.", "r²SCAN puts the filled d bands of Cu, Ag and Au too high, so any transitions from them begin too low, in a true metal by some tenths of an eV.", "The lowest plasmon is taken as the first energy at which ε₁ rises through zero with an ε₂ under 2, or under 5 if that zero is sharp."], "structure": {"cell": {"a": 4.081, "c": 15.264}, "sites": [["Cu", "4d", 0, 0.5, 0.25], ["Ag", "4c", 0, 0.5, 0], ["Ag", "4e", 0, 0, 0.1348], ["Au", "4e", 0, 0, 0.3621]], "relaxed_in": "r²SCAN", "starting_structure": "a calculated one from the Alexandria database"}, "values": {"unscreened_plasma_energy_of_free_electrons_eV": 7.96, "least_unscreened_plasma_energy_over_polarisations_eV": 7.71, "polarisation_of_plasmon_and_onset": "none, as they are those of the mean ε", "lowest_plasmon_eV": null, "interband_onset_eV": null, "reflectance_percent": {"450 nm": 55, "550 nm": 74, "633 nm": 90, "650 nm": 92}, "permittivity_at_633_nm": {"ε1": -13, "ε2": 2.9}, "interband_ε2": {"0.5 eV": 88, "0.75 eV": 27, "1 eV": 9.9, "1.25 eV": 4.8, "1.5 eV": 2.6, "2 eV": 2.4, "3 eV": 5.1, "5 eV": 4.4}, "plasmonic_quality_−ε1/ε2_at_633_nm": 4.6, "colour_CIELAB": {"L*": 90, "a*": 4, "b*": 18, "C*": 18}, "sunlight_absorbed_by_an_opaque_piece_percent": 17, "daylight_through_a_10_nm_film_percent": 54, "width_of_hyperbolic_range_eV": 0.0, "absorption_of_a_small_sphere_in_water_um2_per_um3": {"400 to 700 nm": 35, "700 to 1350 nm": 0.76}, "mean_interband_ε2_from_800_to_2500_nm": 19}, "ground_state": {"method": "r²SCAN", "program": "dft", "energy_above_hull_meV_per_atom": 27, "magnetic_order": "none"}, "notes_on_the_results": {"notes": ["The free electrons' plasma energy is 7.96 eV (8.1 across c and 7.7 along c). The mean ε₁ first rises through zero at 7.01 eV, but with an ε₂ of 2.7 that is too damped to count as a plasmon. With such a loss a zero counts only if its width is under a fifth of its energy, and this one's width is more than that energy. The mean ε has no plasmon up to 24 eV.", "Up to 8 eV, the mean ε₂ of the transitions between bands has a local peak of 6.0 at 3.6 eV. It is already over 1 at 0.3 eV, the lowest energy that is looked at, so no onset is given.", "The absorption of a small sphere of it in water has no strong, clear peak between 0.5 and 5 eV, but rises to 90 μm² per μm³ by 5 eV. The sphere's plasmon needs ε₁ near −3.5 and a small ε₂.", "From 6.87 eV to 7.06 eV, ε₁ is negative for one polarisation and positive for another. But to count as hyperbolic it has to be larger in size than ε₂ in both, and no such range is 0.05 eV wide. Within that stretch it comes nearest at 6.98 eV, where ε is −0.05 + 2.8i across c and 0.05 + 2.7i along c."]}, "run_times": {"this_property": ["r²SCAN single point with independent-particle optics (8 atoms, 512 k-points, 119 bands, k·p interpolation between the k-points): 1.8 min on 4 vCPUs (AMD EPYC)."]}}